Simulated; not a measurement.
{"subject": "Segregation of P in place of Si to the (011) twin boundary of TiSi2 (C54)", "series": ["Guests in place of Si at the (011) twin boundary of TiSi2 (C54), in which the guest changes", "P in place of Si at the grain boundaries of TiSi2 (C54), in which the boundary changes"], "method": "Plane-wave PAW r²SCAN, at a cutoff of 360 eV, with no spin–orbit coupling, zero-point energy or entropy. The periodic cell has 192 sites and one guest for every 1.13 nm² of the boundary, 11.2 Å from its images. Its size is fixed, and its second boundary, whose atoms are held, is 12.0 Å away. The learned potential PET-MAD proposed forms at the boundary from 20 starts. r²SCAN relaxed 2 of those forms, mostly the likeliest to be lowest. The perfect crystal, in a cell of 96 sites, was searched likewise. Throughout, the perfect crystal included, the guest replaces one Si atom. It may prefer another sort of site, which isn't compared here. A guest beside a vacancy wasn't tried, and a large one may lie lower there. Relaxations ran to 0.015 eV/Å, looser than the program's default, on 4 k-points with a Gaussian smearing of 0.25 eV. Each energy is a single point on 22 k-points, at a smearing of 0.15 eV, with a search for lower electronic states, extrapolated to no smearing. In those the program solves a few k-points and interpolates to the rest, which isn't its default, and the search's trials take a coarser mesh. The other cells' meshes are about as dense. The other methods are such single points on r²SCAN's lowest structures, scaled to their own volume of TiSi2: PBEsol (330 eV, lengths × 0.996) and RPBE (330 eV, lengths × 1.0114). Neighbours are an element's atoms up to 1.25 times as far as its nearest. A segregation energy is a form's energy less that of the guest's lowest form in the perfect crystal, so a negative one means that the boundary binds it. Whether the guest would dissolve or precipitate isn't tested.", "known_errors": "In our tests on 6 cases in conducting compounds, twice the area moved the lowest segregation energy by 0.03 eV on average (3% of the mean size, and at most 0.05 eV), and the change in the work of separation by 0.02 eV on average (2% of the mean size, and at most 0.03 eV). Harder searches on other potentials found a form over 0.05 eV lower, in the bulk or at the boundary, in 1 of 20 random cases, and on the faces in 1 of 20. The wider cells were of NiAl, RuAl and TiN, the searches were in those, ZrN and TaN, and neither had a silicide or an antisite.", "lab_check": "Too few measurements could be compared to pass or fail our segregation energies in conducting compounds. Against the only one, a loosely measured free energy in NiAl, r²SCAN bound the guest too strongly, by 438% of the measured size.", "clean_boundary": {"method": "r²SCAN", "crystal": "C54", "disorientation_deg": 88.03, "energy_J_m2": 0.273, "excess_volume_A": 0.12, "work_of_separation_J_m2": 3.71, "roomiest_hole_radius_A": 2.19, "roomiest_hole_radius_in_the_bulk_A": 1.74, "repeat_in_coincidence_cells": 1, "found_by": "A search of 1,394 trials on interatomic potentials, ranked by the learned PET-MAD, varied the grains' slide, the boundary's number of atoms and its repeat, at the crystal's composition. r²SCAN relaxed the lowest candidates, and this is the lowest of those that ended soundly, or the simplest that ties with it."}, "in_the_perfect_crystal": [{"form": "in place of Si", "r²SCAN": {"site_without_the_guest": {"neighbours": "5 Si at a mean 2.66 Å and 5 Ti at a mean 2.67 Å", "Voronoi_volume_A3": 13.9}, "guest_to_neighbours_A": {"Ti": [2.5, 2.5, 2.69, 2.69, 2.76], "Si": [2.53, 2.54, 2.66, 2.88, 2.88]}, "guest_Voronoi_volume_A3": 13.9, "largest_move_of_the_host_A": 0.07, "guest_Bader_charge_e": -1.16}}], "at_the_boundary": [{"form": "in place of Si, 2.0 Å from the plane", "such_places_per_nm2": 14.13, "r²SCAN": {"site_without_the_guest": {"neighbours": "5 Si at a mean 2.63 Å and 5 Ti at a mean 2.69 Å", "Voronoi_volume_A3": 14.1}, "guest_to_neighbours_A": {"Si": [2.46, 2.65, 2.75, 2.79, 2.8], "Ti": [2.5, 2.53, 2.72, 2.72, 2.73]}, "guest_Voronoi_volume_A3": 14.2, "largest_move_of_the_host_A": 0.09, "guest_Bader_charge_e": -1.19, "segregation_energy_eV": 0.03}}, {"form": "in place of Si, 1.1 Å from the plane", "such_places_per_nm2": 14.13, "r²SCAN": {"site_without_the_guest": {"neighbours": "4 Si at a mean 2.55 Å and 5 Ti at a mean 2.67 Å", "Voronoi_volume_A3": 14.1}, "guest_to_neighbours_A": {"Si": [2.25, 2.48, 2.8], "Ti": [2.46, 2.55, 2.68, 2.72, 2.76]}, "guest_Voronoi_volume_A3": 14.2, "largest_move_of_the_host_A": 0.07, "guest_Bader_charge_e": -1.45, "segregation_energy_eV": 0.04}}], "lowest_form": {"segregation_energy_eV": {"r²SCAN": 0.03, "PBEsol": 0.04, "RPBE": 0.03}, "agreement": "In r²SCAN, PBEsol and RPBE the value is within 0.05 eV of zero."}, "cohesion": {"method": "The cell is parted at the weakest cut that was found for the clean boundary (others may be as weak) by 13 Å of vacuum, with a dipole correction, and relaxed. The change in the work of separation is the guest's energy on the faces less that in its lowest form at the boundary (Rice and Wang's measure), so a positive one strengthens it and a negative one embrittles it. This is ideal brittle parting, with no plasticity, and it matters only as far as the guest gathers there. r²SCAN relaxed 7 of the potential's forms on the faces.", "lab_check": "Too few measurements could be compared to pass or fail our changes to cohesion in conducting compounds. r²SCAN had the right sign for 0 of 2 guests that mechanical tests find to strengthen NiAl's boundaries, or for 2 of 2 with the guest left where the cut finds it. No other compound was checked.", "with_the_guest_in_its_lowest_form_on_or_just_under_either_face": {"form": "in place of Si, 0.5 Å beneath the outermost plane of a face that ends in Si, though open to the vacuum", "r²SCAN": {"site_without_the_guest": {"neighbours": "2 Si at a mean 2.35 Å and 3 Ti at a mean 2.85 Å"}, "guest_off_that_site_A": 1.3, "guest_to_neighbours_A": {"Si": [2.39, 2.4], "Ti": [2.54, 2.56, 2.58]}, "largest_move_of_the_host_A": 1.01, "guest_Bader_charge_e": -1.23, "change_in_work_function_eV": 0.09, "segregation_energy_eV": -0.75}, "change_in_work_of_separation_eV_per_guest": {"r²SCAN": -0.78, "PBEsol": -0.86, "RPBE": -0.81}, "at_this_coverage": {"r²SCAN": {"J_m2": -0.11, "percent_of_the_clean_work": -3.0}}, "agreement": "The methods agree on the sign. In r²SCAN, PBEsol and RPBE it lowers the work of separation of the boundary. They span 0.08 eV, or 9% of the largest."}, "with_the_guest_left_where_that_cut_finds_it": {"form": "in place of Si, 0.2 Å beneath the outermost plane of a face that ends in Si", "r²SCAN": {"site_without_the_guest": {"neighbours": "2 Si at a mean 2.35 Å and 3 Ti at a mean 2.85 Å"}, "guest_to_neighbours_A": {"Si": [2.26, 2.27], "Ti": [2.57, 2.6, 3.06]}, "largest_move_of_the_host_A": 0.14, "guest_Bader_charge_e": -1.48, "change_in_work_function_eV": -0.03, "segregation_energy_eV": -0.46}, "change_in_work_of_separation_eV_per_guest": {"r²SCAN": -0.49, "PBEsol": -0.4, "RPBE": -0.5}, "at_this_coverage": {"r²SCAN": {"J_m2": -0.07, "percent_of_the_clean_work": -1.9}}, "agreement": "The methods agree on the sign. In r²SCAN, PBEsol and RPBE it lowers the work of this parting, which isn't the easiest. They span 0.10 eV, or 20% of the largest."}}, "structure": {"about": "The lowest form at the boundary, relaxed in r²SCAN, in Å, from the guest outwards. The boundary is normal to z.", "cell": [[9.558, 5.923, 0.0], [-9.558, 5.923, 0.0], [0.0, 0.0, 23.911]], "atoms": "P 0.00 0.00 0.00; Si 1.19 -2.00 0.82; Ti -1.24 -1.00 1.93; Ti 1.13 2.02 -1.03; Si -1.24 1.16 -2.03; Ti 0.01 1.90 1.94; Ti 2.35 -0.88 -1.04; Ti -2.37 -0.88 -1.04; Si -0.03 -1.85 -2.04; Si 2.46 1.03 0.83; Si -2.47 1.02 0.84; Si -1.23 -2.96 -0.03; Si -1.24 2.99 -0.02; Si 1.17 0.11 -3.08; Si 1.16 -1.97 3.12; Si -0.02 0.03 3.97; Si 2.38 0.99 3.13; Si -2.41 0.99 3.13; Ti 1.15 -3.86 -1.06; Ti 3.52 -1.04 1.97; Si 1.15 3.94 0.81; Si -3.62 -1.96 0.81; Si 3.56 1.13 -2.01; Ti -1.22 -0.80 -4.00; Ti -3.63 2.07 -1.07; Ti 0.01 -3.99 1.97; Si -0.03 4.09 -2.00; Ti -0.03 2.16 -4.01; Si 3.56 -2.93 -0.04; Si 3.57 3.01 -0.03; Si -3.62 0.11 -3.05; Si 4.77 0.02 -0.03; Si 2.37 -2.84 -3.06; Si -4.81 0.03 -0.03; Si -2.41 -2.84 -3.05; Si 2.36 3.07 -3.04; Si -2.42 3.10 -3.06; Si -1.23 -2.92 3.95; Si -1.22 2.99 3.95; Si 1.15 3.94 3.12; Si -3.62 -1.96 3.12; Si -1.21 -4.79 -2.01; Si 1.17 -1.72 -4.96; Ti -1.26 4.89 1.97; Ti 3.56 -0.80 -4.01; Si 4.74 -1.82 -2.01; Ti -0.03 -3.77 -4.01; Ti -4.77 1.93 1.97; Si -4.81 -1.83 -2.01; Ti 1.15 2.07 5.00; Ti 4.80 1.94 1.97; Ti 2.38 -0.89 5.00; Ti -2.40 -0.89 5.00; Si 2.37 1.25 -4.96; Si -2.41 1.24 -4.96; Si -0.02 -5.90 -0.02; Si -0.03 0.23 -6.01; Si 3.55 -2.93 3.97; Si 3.55 2.99 3.96; Si -1.21 1.14 5.95; Si 4.76 0.03 3.96; Si -0.04 -1.83 5.95; Si -4.80 0.03 3.96; Si 5.94 -1.97 0.82; Ti 5.93 2.06 -1.06; Si -3.61 -1.72 -4.96; Ti 1.15 -3.86 5.00; Si -6.00 1.13 -2.01; Ti -6.04 -1.03 1.97; Ti -3.62 2.07 5.00; Ti 4.75 2.16 -4.00; Si 1.17 4.20 -4.96; Ti -1.22 5.12 -4.01; Ti -4.81 2.16 -4.01; Si 5.94 0.12 -3.06; Si -1.21 -2.73 -6.01; Si -1.21 3.19 -6.01; Si 5.93 -1.97 3.13; Si 3.57 1.13 5.95; Si 1.16 0.12 6.99; Si -0.02 -5.90 3.96; Si -0.03 4.10 5.95; Ti -6.00 -0.80 -4.00; Si 7.15 0.99 0.82; Ti 7.15 -0.89 -1.06; Si -7.18 1.00 0.82; Ti -7.18 -0.89 -1.05; Ti 2.38 -0.70 -6.96; Ti -2.40 -0.70 -6.96; Ti 1.16 2.26 -6.96; Si 3.57 -2.73 -6.01; Si 4.74 0.23 -6.01; Si 3.57 3.19 -6.01; Si -4.81 0.23 -6.00; Si -1.21 -4.79 5.95; Si 4.75 -1.83 5.95; Si -4.81 -1.83 5.95; Si -3.61 0.12 6.99; Si 7.16 0.99 3.12; Si -7.18 0.99 3.12; Si 2.37 -2.84 6.99; Si -2.41 -2.84 6.99; Si 5.94 -1.72 -4.97; Ti 1.16 -3.67 -6.96; Si 2.37 3.08 6.99; Si -2.41 3.08 6.99; Ti 5.94 2.07 5.00; Ti -1.22 -0.80 7.95; Si -0.02 -1.63 -7.99; Ti -3.62 2.26 -6.96; Si -1.23 1.34 -7.99; Ti -0.03 2.17 7.94; Si -0.03 -5.69 -6.00; Si -5.99 1.13 5.95; Ti -3.62 -3.66 -6.96; Ti 3.56 -0.80 7.95; Ti 7.16 -0.89 4.99; Ti -0.03 -3.76 7.94; Si 7.15 1.24 -4.96; Ti -7.18 -0.89 4.99; Si -7.19 1.24 -4.96; Si 3.55 1.33 -7.99; Si 1.16 0.37 -8.83; Si -8.39 0.12 -3.05; Si -0.02 4.30 -7.99; Si 1.17 -1.72 8.90; Si 5.94 0.12 6.99; Si 2.37 1.24 8.90; Si -1.23 -4.59 -7.99; Si -2.41 1.24 8.90; Si 4.76 -1.63 -7.99; Si -4.80 -1.63 -7.99; Si 2.38 -2.59 -8.83; Ti 4.75 2.17 7.95; Si -2.40 -2.59 -8.83; Ti -1.22 5.12 7.95; Ti -4.81 2.17 7.94; Si -3.62 0.37 -8.83; Si 2.38 3.34 -8.83; Si -2.40 3.34 -8.83; Si -3.61 -1.72 8.90; Si 1.17 4.21 8.90; Si -0.03 0.23 9.94; Ti -6.00 -0.80 7.95; Ti 7.16 -0.70 -6.96; Ti -7.18 -0.70 -6.96; Ti -1.26 -0.56 -9.99; Si -6.00 1.33 -7.99; Ti 0.02 2.40 -9.99; Si -1.21 -2.73 9.94; Si -1.21 3.19 9.94; Ti 0.01 -3.53 -9.99; Ti 3.52 -0.56 -9.99; Si 5.94 0.37 -8.83; Si 5.94 -1.72 8.90; Si 3.57 -2.73 9.95; Si -8.39 0.12 6.99; Si 4.75 0.23 9.94; Si 3.57 3.19 9.95; Si -4.81 0.23 9.94; Ti 2.38 -0.70 10.90; Ti -2.40 -0.70 10.90; Ti 1.16 2.26 10.90; Si 1.16 0.37 -11.14; Ti -4.76 2.40 -9.99; Ti 4.79 2.40 -9.99; Si -0.03 -5.69 9.94; Si 7.15 1.24 8.90; Si -7.19 1.24 8.90; Ti 1.16 -3.66 10.90; Si 2.38 -2.59 -11.14; Ti -6.04 -0.56 -9.99; Si -2.40 -2.59 -11.14; Ti -3.62 2.26 10.90; Si -3.62 0.37 -11.14; Si 2.38 3.34 -11.14; Si -2.40 3.34 -11.14; Si -0.02 -1.63 11.93; Ti -3.62 -3.66 10.90; Si -1.23 1.34 11.93; Si -8.40 0.37 -8.83; Si 3.55 1.33 11.93; Si 5.94 0.37 -11.14; Si -0.02 4.30 11.93; Si -1.23 -4.59 11.93; Si 4.76 -1.63 11.93; Si -4.80 -1.63 11.93; Ti 8.30 -0.56 -9.99; Ti 7.16 -0.70 10.90; Ti -7.18 -0.70 10.90; Si -6.00 1.33 11.93; Si -8.40 0.37 -11.14"}, "run_times": ["relaxations with the learned potential PET-MAD, which propose the guest's sites, 3 runs (96 to 192 atoms): 114 to 252 s each on 16 vCPUs (AMD EPYC).", "r²SCAN relaxation, 16 runs (96 to 192 atoms): 57 to 1,837 s each on 8 vCPUs (AMD EPYC, Intel Xeon).", "r²SCAN single point, with a search for lower electronic states, in the DFT code, 2 runs (96 atoms): 237 to 284 s each on 8 vCPUs (AMD EPYC).", "PBEsol stresses of the perfect crystal, for its lattice, in the DFT code (6 atoms): 76 s on 16 vCPUs (AMD EPYC).", "PBEsol single point, with a search for lower electronic states, in the DFT code, 2 runs (96 atoms): 220 to 263 s each on 8 vCPUs (AMD EPYC).", "RPBE stresses of the perfect crystal, for its lattice, in the DFT code (6 atoms): 59 s on 16 vCPUs (AMD EPYC).", "RPBE single point, with a search for lower electronic states, in the DFT code, 2 runs (96 atoms): 164 to 276 s each on 8 vCPUs (Intel Xeon).", "r²SCAN single point, with a search for lower electronic states, in the DFT code, 2 runs (192 atoms): 32 to 47 s each on one H100.", "r²SCAN single point, with a search for lower electronic states, in the DFT code, 4 runs (192 atoms): 30 to 49 s each on one H200.", "PBEsol single point, with a search for lower electronic states, in the DFT code, 3 runs (192 atoms): 24 to 30 s each on one H200.", "PBEsol single point, with a search for lower electronic states, in the DFT code, 2 runs (192 atoms): 21 to 27 s each on one H100.", "RPBE single point, with a search for lower electronic states, in the DFT code, 4 runs (192 atoms): 23 to 26 s each on one H200.", "r²SCAN relaxation, 2 runs (192 atoms): 16 to 24 s each on one H100.", "RPBE single point, with a search for lower electronic states, in the DFT code (192 atoms): 27 s on one H100."]}